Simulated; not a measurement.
{"material": "amorphous Fe₇₅P₂₅", "nominal_atomic_percent": {"Fe": 75.0, "P": 25.0}, "how_its_cells_were_made": "The learned potential PET-OMat-S 1.0 cooled 4 melts of about 100 atoms (starting temperature 1500 to 1700 K) at 17 to 18 K/ps, with its pressure corrected to DFT's, to 45% of their starting temperature, and then to 300 K in a few ps. VASP, in r²SCAN at one k-point, with collinear spin from a ferromagnetic start, then relaxed each glass's atoms and volume at 0 K. So fast a quench leaves more disorder than a real glass has, and the composition may really crystallise or unmix.", "cell": "Number 3 of 4. One cell's values scatter about the glass's.", "atoms_in_the_cell": {"Fe": 73, "P": 24}, "structure": {"method": "A learned potential's quench, relaxed in r²SCAN by VASP.", "cubic_cell_side_angstrom": 10.452, "positions_angstrom": {"Fe": [[2.88, 2.77, 9.82], [6.33, 10.31, 9.53], [3.34, 8.16, 3.08], [9.04, 1.98, 6.54], [0.39, 7.53, 7.84], [5.12, 0.53, 6.99], [0.54, 2.27, 8.84], [8.79, 7.11, 2.4], [7.48, 2.21, 2.45], [3.84, 3.72, 3.34], [1.55, 6.11, 6.18], [6.97, 0.88, 4.86], [0.57, 1.89, 4.51], [7.39, 8.96, 1.01], [7.88, 4.26, 7.12], [7.8, 8.36, 4.83], [9.95, 9.33, 1.29], [4.89, 6.66, 9.57], [4.11, 9.11, 9.18], [1.25, 3.72, 3.1], [0.33, 10.19, 7.5], [2.82, 6.99, 0.67], [2.66, 9.28, 7.18], [2.16, 9.48, 0.95], [8.78, 6.34, 8.56], [6.13, 2.33, 0.31], [4.97, 4.54, 0.36], [4.63, 6.17, 2.15], [9.59, 10.31, 5.24], [0.56, 3.3, 0.69], [0.1, 4.66, 7.38], [7.58, 10.21, 7.12], [8.94, 9.12, 9.04], [9.15, 5.31, 0.47], [6.92, 6.06, 5.81], [4.56, 3.15, 5.73], [8.49, 0.6, 0.33], [2.17, 3.93, 5.32], [4.24, 5.56, 6.68], [4.98, 8.51, 0.88], [9.87, 3.99, 5.17], [7.23, 3.58, 4.74], [5.22, 7.4, 4.57], [4.34, 0.54, 0.76], [1.12, 10.16, 3.25], [4.99, 3.43, 8.22], [6.77, 6.45, 0.72], [2.22, 1.72, 1.99], [0.43, 7.36, 0.01], [10.03, 1.58, 2.27], [1.03, 5.17, 9.58], [3.73, 9.78, 5.04], [9.2, 4.13, 2.67], [2.53, 4.0, 7.66], [9.43, 6.45, 6.14], [5.67, 9.64, 3.16], [2.71, 4.55, 1.28], [2.77, 6.92, 8.25], [2.31, 0.48, 9.31], [1.28, 8.26, 4.97], [2.93, 1.64, 4.38], [6.78, 8.04, 9.08], [0.41, 5.89, 3.97], [8.67, 2.89, 0.37], [2.86, 5.97, 3.95], [8.37, 10.28, 2.98], [5.14, 8.08, 7.16], [7.22, 2.12, 8.62], [6.8, 5.56, 3.17], [2.84, 1.52, 7.04], [1.1, 7.64, 2.44], [7.07, 4.5, 9.53], [5.15, 1.59, 3.22]], "P": [[1.55, 0.07, 5.56], [5.18, 5.06, 4.54], [0.63, 0.88, 0.4], [4.14, 2.73, 1.37], [6.52, 7.67, 2.64], [7.11, 4.25, 1.41], [1.72, 8.77, 9.22], [3.31, 7.54, 5.78], [9.1, 0.88, 8.62], [5.95, 9.45, 5.48], [8.6, 5.7, 4.26], [6.57, 2.34, 6.53], [9.86, 8.61, 3.63], [0.64, 5.54, 1.62], [3.47, 10.35, 2.74], [9.09, 8.55, 6.8], [6.33, 5.96, 7.95], [4.5, 1.24, 9.03], [9.34, 4.04, 9.09], [3.3, 5.07, 9.49], [0.81, 2.68, 6.63], [6.49, 0.43, 1.49], [8.68, 7.49, 0.1], [8.85, 1.96, 4.2]]}}, "density": {"method": "The volume that VASP's r²SCAN gave after the learned potential's quench.", "known_error": "Against 31 measured amorphous metals it was 3% high on average, and its root-mean-square error in a change was 9%.", "g_per_cm3": 7.01}}